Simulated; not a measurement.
{"molecule": "Si(NHtBu)2", "what": "How bis(tert-butylamido)silicon ionises, takes up an electron and breaks into ions, in the gas", "formula": "C8H20N2Si", "ligands": {"NHtBu": "tert-butylamido"}, "about": "Each species is calculated as one molecule in vacuum, in its lowest form found. Molecules are chosen to fill series, and some have never been made.", "series": ["The ions of SiX2, in the gas", "The ions of SiHₙ(NHtBu)2, in the gas", "The ions of SiH₂₋ₙ(NHtBu)ₙ, in the gas", "Ions by the loss of X from SiX2, in the gas", "Ions by the loss of NHtBu from SiHₙ(NHtBu)2, in the gas"], "method": {"program": "PySCF 2.15.1, with density fitting. Our own code converges most of its orbitals, by direct minimisation, moves the atoms, and does some of its sums in a faster order.", "structures": "Relaxed in ωB97X-D3(BJ) and def2-TZVP (def2-SVP on C and H past 12 atoms), with core potentials beyond Kr, and with diffuse s and p functions for an anion. Differences of its forces gave the harmonic vibrations. Hirshfeld's charges and spins rest on spherical, spin-restricted Hartree–Fock atoms in their ground configurations, with fractional fillings.", "search": "A neutral's shapes, conformers and spins were searched with the learned potential OrbMol-v2, and then with DFT. Each ion was relaxed in its likely spins, first in def2-SVP, from the neutral's structure, from forms that the potential proposed and, with up to 8 atoms, from stretched and bent ones. It's the lowest form that any start reached, even if its bonds changed. Other isomers weren't searched for, and may lie lower.", "energies": "Differences of single points on those structures, with all electrons and scalar relativity (X2C), in x2c-TZVPPall with diffuse s, p and d functions (on H, x2c-TZVPall with a diffuse s). Each electronic state is the lowest found in ωB97X-D3(BJ), and the other methods start from it. Open shells are unrestricted, and so is a singlet where that was found to lower it. The main method is ωB97M-V, whose VV10 term is added after convergence, and B2GP-PLYP is a double hybrid. Each species has the spin that is lowest in ωB97M-V, unless all three other functionals put another lower. PBE0, and r²SCAN more so, tend to spread a hole or an extra electron too widely, which makes such ions too stable. An anion counts only if it holds its electron, in ωB97M-V and at its own structure, since the energy of one that doesn't depends on the basis.", "shared_terms": "Every method's value includes the same spin–orbit shift, from two-component X2C with Boettger's screening, in a split-valence basis, with 30% exact and 70% non-collinear Slater exchange, whose spin part is scaled where a transition metal's spin would otherwise change. In tests that scaling itself lowered a state by up to 0.14 eV (2% of an ionisation energy), and which states had it isn't recorded. The shift can also miss much of a degenerate level's lowering, which matters most in small radicals of heavy metals. Adiabatic values and thresholds are for 0 K, with the same unscaled zero-point energies. Vertical ones have none. An affinity is positive where the anion lies below the neutral.", "neutrals_whose_search_was_refined_in_PBE0-D3(BJ)_in_dft": ["Si(NHtBu)2", "NHtBu"]}, "checks_against_measurements": ["On 58 measured vertical ionisation energies of main-group molecules (all closed-shell, and mostly halides, hydrides and organics), ωB97M-V is off by a mean of 0.14 eV (1.3%), which passes the limit of 3% that was set beforehand, as do its trends. It had no case like this one, so this counts as unchecked.", "On 34 measured adiabatic ionisation energies of main-group molecules (mostly small hydrides, halides and alkyls, and none of Ga, In, Sn or Zn), ωB97M-V is off by a mean of 0.16 eV (1.6%), which passes the limit of 3% that was set beforehand, as do its trends. It had no case like this one, so this counts as unchecked.", "On 16 measured thresholds of dissociative ionisation (of halomethanes, three hydrides and three carbonyls), ωB97M-V is off by a mean of 0.25 eV (2.1%), which passes the limit of 3% that was set beforehand, as do its trends. It had no case like this one, so this counts as unchecked.", "Vertical affinities and the other thresholds have no check of their own."], "check_of_the_search": "120 of these molecules, of up to 25 atoms, were drawn at random and calculated again from other starts, with twice the search. Of 63 main-group ones, 59 kept their ionisation energies and adiabatic affinity within 0.05 eV (about 0.5% of an ionisation energy), and in 1 a value changed by over 0.2 eV or only one search found the ion. Of 57 with a transition metal, 54 kept their ionisation energies and adiabatic affinity within 0.05 eV (about 0.5% of an ionisation energy), and in none a value changed by over 0.2 eV or only one search found the ion.", "check_in_a_second_code": "Psi4 1.11 repeated ωB97M-V's single points for 56 small molecules drawn at random, from its own first guess and with no search for the electronic state. Of 99 adiabatic ionisation energies and affinities, 88 agree within 0.02 eV (about 0.2% of an ionisation energy, or 1% of an affinity), and 9 differ by over 0.1 eV. In 8 of those Psi4's total energies are the higher, as they would be if it stopped in a higher state. The median difference is 0.3 meV. ", "doubts": ["Some of these results are doubtful; see the notes after them."], "ionisation": {"vertical_ionisation_energy": {"eV": {"ωB97M-V": 8.08, "PBE0-D3(BJ)": 7.84, "r²SCAN-D4": 7.7, "B2GP-PLYP-D3(BJ)": 7.93}, "agreement": "They agree on its sign, and span 0.38 eV (5% of ωB97M-V's).", "of_which_eV": {"spin–orbit": 0.0}}, "adiabatic_ionisation_energy": {"eV": {"ωB97M-V": 7.45, "PBE0-D3(BJ)": 7.19, "r²SCAN-D4": 7.09, "B2GP-PLYP-D3(BJ)": 7.29}, "agreement": "They agree on its sign, and span 0.36 eV (5% of ωB97M-V's).", "of_which_eV": {"zero-point": 0.0, "spin–orbit": 0.0}}, "the_ion's_relaxation_from_the_neutral's_structure_in_ωB97M-V_eV": -0.64, "the_orbital_that_is_emptied_in_ωB97M-V": {"percent_on": {"Si 3p": 39, "Si 3s": 37, "N 2p": 9, "H 1s": 7}, "rms_radius_Å": 1.7, "without_that_electron_it_is_a": "doublet"}}, "attachment": {"notes": ["At the neutral's structure, Si(NHtBu)2⁻ isn't bound in these calculations, so no vertical affinity is given.", "The lowest form found of Si(NHtBu)2⁻ doesn't hold its electron in ωB97M-V."]}, "breaking": {"a_threshold_is": "The least energy that an electron has to bring, for two parts at rest in their lowest forms. An ion can appear later than that, since no barrier or rate of breaking is calculated, and attachment happens only at the molecule's resonances, which aren't calculated either. A negative threshold means that the step gives out energy. To break a bond into neutrals or an ion pair, an electron usually has to excite the molecule first, which can take several eV more than the energy given. Only the breaks that are listed were calculated, and another, such as one within a ligand or the loss of H2 or HX, may need less.", "breaks": [{"parts": [{"species": "Si(NHtBu)", "name": "(tert-butylamido)silicon", "spins": {"Si(NHtBu)": "doublet", "Si(NHtBu)⁺": "singlet", "Si(NHtBu)⁻": "triplet"}, "in_ωB97M-V_eV": {"adiabatic ionisation energy": 6.05, "adiabatic electron affinity": -0.02}}, {"species": "NHtBu", "name": "tert-butylaminyl radical", "spins": {"NHtBu": "doublet", "NHtBu⁺": "singlet", "NHtBu⁻": "singlet"}, "in_ωB97M-V_eV": {"adiabatic ionisation energy, to NHtBu⁺ (rearranged)": 4.91, "adiabatic electron affinity": 0.74}, "notes": ["NHtBu⁺ has 1 stretched or broken C–C bond (2.46 Å) and 1 new C–N contact at a bonding distance (1.47 Å).", "In the search's def2-SVP, the lowest form with the neutral's bonds is a triplet 4.4 eV higher, which may not be a minimum."]}], "thresholds": [{"bond dissociation energy at 0 K": "Si(NHtBu)2 → Si(NHtBu) + NHtBu", "eV": {"ωB97M-V": 4.04, "PBE0-D3(BJ)": 3.81, "r²SCAN-D4": 3.7, "B2GP-PLYP-D3(BJ)": 3.95}, "agreement": "They agree on its sign, and span 0.34 eV (8% of ωB97M-V's).", "of_which_eV": {"zero-point": -0.14, "spin–orbit": 0.0}}, {"dissociative ionisation": "e⁻ + Si(NHtBu)2 → Si(NHtBu)⁺ + NHtBu + 2 e⁻", "eV": {"ωB97M-V": 10.09, "PBE0-D3(BJ)": 10.12, "r²SCAN-D4": 10.08, "B2GP-PLYP-D3(BJ)": 10.16}, "agreement": "They agree on its sign, and span 0.08 eV (1% of ωB97M-V's).", "of_which_eV": {"zero-point": -0.15, "spin–orbit": 0.0}, "dissociation_energy_of_Si(NHtBu)2⁺_into_these_in_ωB97M-V_eV": 2.64}, {"dissociative ionisation": "e⁻ + Si(NHtBu)2 → Si(NHtBu) + NHtBu⁺ (rearranged) + 2 e⁻", "eV": {"ωB97M-V": 8.95, "PBE0-D3(BJ)": 8.75, "r²SCAN-D4": 8.74, "B2GP-PLYP-D3(BJ)": 8.87}, "agreement": "They agree on its sign, and span 0.21 eV (2% of ωB97M-V's).", "of_which_eV": {"zero-point": -0.03, "spin–orbit": 0.0}, "dissociation_energy_of_Si(NHtBu)2⁺_into_these_in_ωB97M-V_eV": 1.5}, {"dissociative attachment": "e⁻ + Si(NHtBu)2 → Si(NHtBu)⁻ + NHtBu", "eV": {"ωB97M-V": 4.05, "PBE0-D3(BJ)": 3.66, "r²SCAN-D4": 3.48, "B2GP-PLYP-D3(BJ)": 3.95}, "agreement": "They agree on its sign, and span 0.57 eV (14% of ωB97M-V's).", "of_which_eV": {"zero-point": -0.2, "spin–orbit": 0.0}}, {"dissociative attachment": "e⁻ + Si(NHtBu)2 → Si(NHtBu) + NHtBu⁻", "eV": {"ωB97M-V": 3.3, "PBE0-D3(BJ)": 3.2, "r²SCAN-D4": 3.07, "B2GP-PLYP-D3(BJ)": 3.22}, "agreement": "They agree on its sign, and span 0.23 eV (7% of ωB97M-V's).", "of_which_eV": {"zero-point": -0.2, "spin–orbit": 0.0}}, {"ion pair": "e⁻ + Si(NHtBu)2 → Si(NHtBu)⁻ + NHtBu⁺ (rearranged) + e⁻", "eV": {"ωB97M-V": 8.96, "PBE0-D3(BJ)": 8.61, "r²SCAN-D4": 8.52, "B2GP-PLYP-D3(BJ)": 8.87}, "agreement": "They agree on its sign, and span 0.44 eV (5% of ωB97M-V's).", "of_which_eV": {"zero-point": -0.08, "spin–orbit": 0.0}}]}], "notes": ["In ωB97M-V the lowest dissociative ionisation here is e⁻ + Si(NHtBu)2 → Si(NHtBu) + NHtBu⁺ (rearranged) + 2 e⁻, at 8.95 eV. It's the lowest in the other methods too.", "Of the thresholds given, the lowest whose ion keeps its own bonds is e⁻ + Si(NHtBu)2 → Si(NHtBu)⁺ + NHtBu + 2 e⁻, at 10.09 eV.", "In ωB97M-V the lowest dissociative attachment here is e⁻ + Si(NHtBu)2 → Si(NHtBu) + NHtBu⁻, at 3.30 eV. It's the lowest in the other methods too."]}, "structures": [{"species": "Si(NHtBu)2", "spin": "singlet", "in_ωB97X-D3(BJ)": {"parts": [{"part": "Si", "count": 1, "Hirshfeld_charge_e": 0.16}, {"part": "NHtBu", "count": 2, "distances_Å": {"Si–N": 1.723}, "Hirshfeld_charge_e": -0.08}], "angles_degrees": {"N–Si–N": [98]}, "zero_point_energy_eV": 7.603, "atoms_Å": "Si 0.000 0.000 0.000; C -1.729 3.475 -0.313; C -0.859 2.509 -1.132; C 0.067 3.307 -2.062; C -1.758 1.594 -1.968; N -0.039 1.709 -0.213; H -1.100 4.132 0.310; H -2.400 2.912 0.354; H -2.341 4.115 -0.969; H 0.692 2.624 -2.656; H 0.735 3.961 -1.477; H -0.512 3.944 -2.751; H -1.162 0.887 -2.565; H -2.370 2.200 -2.655; H -2.434 1.007 -1.328; H 0.563 2.304 0.345; C 1.476 -1.106 3.433; C 1.751 -1.238 1.928; C 1.099 -2.518 1.399; C 3.266 -1.293 1.680; N 1.198 -0.065 1.237; H 0.392 -1.069 3.622; H 1.924 -0.180 3.831; H 1.902 -1.955 3.992; H 1.518 -3.392 1.920; H 1.277 -2.639 0.319; H 0.010 -2.506 1.560; H 3.725 -2.146 2.207; H 3.753 -0.371 2.040; H 3.474 -1.392 0.604; H 1.619 0.789 1.580"}}, {"species": "Si(NHtBu)2⁺", "spin": "doublet", "⟨S²⟩_in_ωB97M-V": 0.75, "starts_relaxed": {"by the learned potential": 30, "by DFT": 3}, "in_ωB97X-D3(BJ)": {"parts": [{"part": "Si", "count": 1, "Hirshfeld_charge_e": 0.57, "Hirshfeld_spin": 0.67}, {"part": "NHtBu", "count": 2, "distances_Å": {"Si–N": 1.658}, "Hirshfeld_charge_e": 0.21, "Hirshfeld_spin": 0.17}], "angles_degrees": {"N–Si–N": [118]}, "zero_point_energy_eV": 7.599, "atoms_Å": "Si 0.000 0.000 0.000; C -1.671 3.247 -0.875; C -1.016 2.064 -1.592; C -0.347 2.509 -2.896; C -2.031 0.953 -1.855; N 0.044 1.498 -0.709; H -0.930 4.029 -0.647; H -2.141 2.926 0.067; H -2.446 3.697 -1.513; H 0.130 1.658 -3.406; H 0.420 3.276 -2.703; H -1.094 2.947 -3.574; H -1.554 0.080 -2.336; H -2.821 1.303 -2.536; H -2.529 0.631 -0.923; H 0.777 2.152 -0.458; C 2.149 -2.965 0.821; C 1.540 -1.758 1.538; C 2.436 -1.288 2.688; C 0.132 -2.074 2.041; N 1.423 -0.634 0.567; H 3.146 -2.723 0.420; H 1.509 -3.293 -0.013; H 2.265 -3.806 1.521; H 2.559 -2.096 3.425; H 2.000 -0.416 3.198; H 3.437 -1.014 2.321; H 0.160 -2.875 2.793; H -0.520 -2.424 1.221; H -0.327 -1.193 2.524; H 2.304 -0.336 0.158"}}], "notes_on_the_results": {"doubts": ["The singlet of Si(NHtBu)⁻ lies too close to its triplet to be sure of its spin."]}, "run_times": ["ωB97X-D3(BJ) relaxations of a neutral species, with its vibrations, and its single points in four functionals and with spin–orbit coupling, and its ions at that structure, its Hartree–Fock orbitals and its dipole in small fields, in PySCF (31 atoms): 1,511 s on 16 vCPUs (AMD EPYC).", "search over the ions' shapes, conformers and spins, with the learned potential OrbMol-v2, 3 runs (15 to 31 atoms): 50 to 155 s each on 4 vCPUs (AMD EPYC, Intel Xeon).", "ωB97X-D3(BJ) relaxations of a cation, with its vibrations, and its single points in four functionals and with spin–orbit coupling, in PySCF (31 atoms): 2,641 s on 16 vCPUs (AMD EPYC).", "ωB97X-D3(BJ) relaxations of an anion, in PySCF (31 atoms): 4,056 s on 16 vCPUs (Intel Xeon).", "search over shapes, conformers and spins, with the learned potential OrbMol-v2 (16 atoms): 53 s on 4 vCPUs (AMD EPYC).", "ωB97X-D3(BJ) relaxations of a neutral species, with its vibrations, and its single points in four functionals and with spin–orbit coupling, and its ions at that structure, its Hartree–Fock orbitals and its dipole in small fields, in PySCF (16 atoms): 1,512 s on 8 vCPUs (Intel Xeon).", "ωB97X-D3(BJ) relaxations of a cation, with its vibrations, and its single points in four functionals and with spin–orbit coupling, in PySCF (16 atoms): 330 s on 8 vCPUs (AMD EPYC).", "ωB97X-D3(BJ) relaxations of an anion, with its vibrations, and its single points in four functionals and with spin–orbit coupling, in PySCF (16 atoms): 1,020 s on 8 vCPUs (AMD EPYC).", "ωB97X-D3(BJ) relaxations of a neutral species, with its vibrations, and its single points in four functionals and with spin–orbit coupling, and its ions at that structure, its Hartree–Fock orbitals and its dipole in small fields, in PySCF (15 atoms): 925 s on 4 vCPUs (AMD EPYC).", "ωB97X-D3(BJ) relaxations of a cation, with its vibrations, and its single points in four functionals and with spin–orbit coupling, in PySCF (15 atoms): 662 s on 4 vCPUs (AMD EPYC).", "ωB97X-D3(BJ) relaxations of an anion, with its vibrations, and its single points in four functionals and with spin–orbit coupling, in PySCF (15 atoms): 408 s on 4 vCPUs (AMD EPYC)."]}